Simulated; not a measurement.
{"formula": "BeAlSiO4(OH)", "space_group": "P2_1/c", "property": "the electronic and static permittivities, Born charges and optical vibrations at Γ", "method": {"name": "the dielectric response, starting from the crystal as relaxed in revPBE", "program": "our DFT code", "run_in": "revPBE", "as_run": ["Our DFT code calculated the response to a field and the vibrations at Γ by perturbation theory in revPBE, for the relaxed crystal."], "by_quantity": ["birefringence: revPBE, of the electrons alone, at long wavelengths; in size", "refractive index: revPBE, of the electrons alone, at long wavelengths"], "in_general": "Perturbation theory gives the electronic permittivity and, except in most magnets, the Born charges. Where it can't take the ground state's functional, another stands in. Harmonic vibrations give the ions' part. Against measurements, r²SCAN's electronic permittivity was typically 5% off (HSE06's 2%), at worst 31% high or 66% low, and the top frequency 3%. Across 120 crystals, r²SCAN's static permittivity was typically 4% off below 20, and 21% above. Our DFT code gives the electrons' response and force constants. A repeat uses VASP. Our own scripts take slopes where runs give only forces or Berry phases, impose symmetry and sum rules, find the modes, and apply Gonze and Lee's formulas."}, "notes": ["Our DFT code calculated the response to a field and the vibrations at Γ by perturbation theory in revPBE, for the relaxed crystal."], "values": {"electronic_permittivity": 2.86, "static_permittivity": 7.1, "refractive_index": 1.69, "birefringence": 0.018, "lowest_optical_vibration_at_Γ_in_cm⁻¹": 89, "highest_vibration_at_Γ_without_the_longitudinal_shift_in_cm⁻¹": 3662, "highest_vibration_at_Γ_with_the_longitudinal_shift_in_cm⁻¹": 3662}, "structure": {"cell": {"a": 4.713, "b": 14.597, "c": 4.857, "beta": 100.46}, "sites": [["Be", "4e", 0.0441, 0.1988, 0.3255], ["Al", "4e", 0.4571, 0.5552, 0.2497], ["H", "4e", 0.5101, 0.2027, 0.4737], ["Si", "4e", 0.0369, 0.6005, 0.6769], ["O", "4e", 0.0224, 0.6998, 0.8429], ["O", "4e", 0.1525, 0.6239, 0.381], ["O", "4e", 0.2652, 0.5337, 0.8821], ["O", "4e", 0.2859, 0.0522, 0.9001], ["O", "4e", 0.3769, 0.1673, 0.3384]], "relaxed_in": "revPBE", "starting_structure": "a measured one from the Crystallography Open Database"}, "notes_on_the_results": {"notes": ["Electronic permittivity ε∞, with the ions held: 2.84 along b, and from 2.83 to 2.90 in the plane of a and c, with a mean of 2.86. Well below the gap and above the vibrations, the mean gives a refractive index of 1.690, and the birefringence is 0.018.", "Born charges in e, as means over directions, with their range over an element's sites: Be +1.91, Al +3.08, H +0.46, Si +3.18, O −1.84 to −1.40.", "Static permittivity, with the ions free and the cell held: 7.05 along b, and from 6.32 to 7.83 in the plane of a and c, with a mean of 7.07. Of the 4.21 that the ions add to the mean, 0.77 comes from the vibration at 364 cm⁻¹ (kinetic energy 66% O and 29% Al) and 0.34 from that at 413 cm⁻¹ (81% O). The polar vibrations' mean frequency, weighted by what each adds and taken over inverse squares, is 465 cm⁻¹. That leaves out those under 294 cm⁻¹, which together add only 0.04.", "Optical vibrations at Γ, without the longitudinal shift, run from 89 to 3662 cm⁻¹, and number 105. The lowest one's kinetic energy is 54% O, 22% Al and 20% Si, and the highest one's 94% H. With the field that a long polar wave brings, the highest frequency in any direction is 3662 cm⁻¹."]}, "run_times": {"this_calculation": ["Our DFT code, revPBE DFPT Γ-point phonons, permittivity and Born charges with their ground state (36 atoms, 30 k-points, further k-points of its own for the field's response): 35 s on 16 vCPUs (AMD EPYC)."]}}